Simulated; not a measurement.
{"formula": "Sr2MgNpO6", "space_group": "P2_1/c", "property": "relaxed structure and formation energy", "method": {"name": "r²SCAN+U (U = 1 eV on Np)", "program": "dft", "known_error": "On 18 oxides and halides of Np and Pu in our tests, each left out of the fit of its elements' energies, it missed measured formation enthalpies by 0.04 eV per atom on average, but, partly against estimated enthalpies, it put some halides 0.05 to 0.27 too low."}, "notes": ["A learned potential took the relaxation's first steps, and DFT finished it. No distortion of lower symmetry was looked for, except any that an order of spins or orbitals brings, so the crystal may be unstable against one.", "The values with spin–orbit coupling rest on a further run, with no atom moved and the spins started along c. All the others leave it out.", "The hull is built from a list of measured and predicted phases of these elements, in the same method. Most of those were relaxed by a learned potential and then loosely by DFT, which in a few left the potential's cell as it was.", "The energies of the metals with a U, and of O₂, F₂ and Cl₂, each have a shift that is fitted to measured formation enthalpies.", "A label such as O1 counts that element's sites, in the structure's order.", "The formation energy is relative to fcc Sr (ferromagnetic in r²SCAN, unlike the real metal; the moments lower that metal by about 8 meV per Sr atom), hcp Mg, Np's fitted energy and O₂'s fitted energy.", "Our list of phases has no other structure of this formula, so none was compared.", "The moments on neptunium are the spins alone, without the orbital moment, which opposes the spin and is usually as large or larger. The real moments on neptunium, and their order, may be quite different, or they may vanish.", "Neptunium has no stable isotope, so this crystal is radioactive.", "The formation energy isn't corrected for spin–orbit coupling.", "In our tests on NpO₂ and PuO₂, the gap in r²SCAN+U was 0.9 to 1.4 eV too narrow (against the measured gaps in McCleskey et al., J. Appl. Phys. 113, 013515, 2013).", "With spin–orbit coupling a gap in r²SCAN+U is usually too narrow, so it needn't be nearer the real one than the gap without.", "r²SCAN+U can choose the wrong magnetic order, or give one to a crystal that really has none."], "caution": "Some of these results are doubtful; see the notes after them.", "values": {"formation_energy_eV_per_atom": -3.214, "energy_above_hull_meV_per_atom": 0, "band_gap_eV": 3.14, "gap_is_direct": true, "least_direct_gap_eV": 3.14, "density_g_per_cm3": 6.5, "volume_Å3_per_atom": 13.61, "magnetic_order": "antiferromagnetic", "kind_of_order_is_decided_in_this_method": false, "net_moment_μB_per_formula_unit": 0.0, "band_gap_with_spin_orbit_eV": 2.64, "dimensions_of_bonding": 3, "is_polar": false, "nearest_neighbours_Å": {"Np–O": 2.06, "Mg–O": 2.1, "Sr–O": 2.53}, "neighbours": {"Sr": "10 O at 2.53 to 3.27 Å [2 more O at 3.40 to 3.41 Å]", "Mg": "6 O (4 at 2.10 and 2 at 2.11 Å) [MgO₆ octahedron]", "Np": "6 O (4 at 2.06 and 2 at 2.07 Å) [NpO₆ octahedron]", "O1": "1 Np at 2.06 Å, 1 Mg at 2.10 Å and 3 Sr (1 at 2.55, 1 at 2.79 and 1 at 2.86 Å)", "O2": "1 Np at 2.07 Å, 1 Mg at 2.11 Å and 3 Sr (1 at 2.55, 1 at 2.77 and 1 at 2.89 Å)", "O3": "1 Np at 2.06 Å, 1 Mg at 2.10 Å and 4 Sr (2 at 2.53 to 2.66 and 2 at 3.20 to 3.27 Å)"}, "shortest_distances_of_other_pairs_Å": {"Sr–Mg": 3.39, "Sr–Np": 3.4}, "lowest_mixture_of_other_formulas": [{"formula": "Sr2NpO5", "space_group": "P2_1/c", "share_of_atoms": 0.8, "formation_energy_eV_per_atom": -3.256, "structure_is_by_analogy": true}, {"formula": "MgO", "space_group": "Fm-3m", "share_of_atoms": 0.2, "formation_energy_eV_per_atom": -3.047, "structure_is_from": "the Materials Project"}], "energy_above_that_mixture_meV_per_atom": 0}, "structure": {"cell": {"a": 5.771, "b": 5.79, "c": 9.976, "beta": 125.24}, "sites": [["Sr", "4e", 0.2426, 0.0305, 0.7489], ["Mg", "2a", 0, 0, 0], ["Np", "2d", 0.5, 0, 0.5], ["O", "4e", 0.1823, 0.2133, 0.4639], ["O", "4e", 0.2488, 0.7184, 0.4618], ["O", "4e", 0.3234, 0.016, 0.2524]], "relaxed_in": "r²SCAN+U (U = 1 eV on Np)", "before_relaxation": {"source": "a calculated one from the Alexandria database", "space_group": "P2_1/c", "cell": {"a": 5.816, "b": 5.853, "c": 10.066, "beta": 125.21}, "sites": [["Sr", "4e", 0.2423, 0.0321, 0.7489], ["Mg", "2a", 0, 0, 0], ["Np", "2d", 0.5, 0, 0.5], ["O", "4e", 0.1816, 0.2115, 0.4635], ["O", "4e", 0.2496, 0.7185, 0.4607], ["O", "4e", 0.3255, 0.0181, 0.2532]]}}, "notes_on_the_results": {"notes": ["The lowest orders that were compared lie within 1 meV per magnetic atom of each other, so in this method the crystal would order only below about 10 K, if at all, unless other pairs of spins couple more strongly.", "Through its 10 O, Sr shares faces with 2 Sr, 2 Mg and 2 Np, edges with 4 Sr, 2 Mg and 2 Np, and corners with 8 Sr. Through its 6 O, Mg shares faces with 4 Sr, edges with 4 Sr, and corners with 6 Np. Through its 6 O, Np shares faces with 4 Sr, edges with 4 Sr, and corners with 6 Mg.", "The magnetic order is undecided, since the lowest states are too close to rank with confidence.", "The gap depends on the order: in r²SCAN+U and on the same k-points, another state, with a net moment of 1.0 μB per formula unit, has a gap that is 0.05 eV narrower.", "Occupations of the f shells' natural orbitals, out of 1 for each spin, with U = 1 eV on Np: Np, majority 1.00, 0.37, 0.36 × 2, 0.14 × 2, 0.13 and minority 0.27 × 2, 0.26, 0.13 × 3, 0.00. These 5f orbitals are found without spin–orbit coupling, which would mix them, so the real states are combinations of them.", "The electrons with a U may settle in several states, and this is the lowest that a search found in this cell.", "The band gap is direct, at the zone-boundary point k = (0.5, 0, 0). Here k is in the reciprocal axes of the conventional cell."]}, "run_times": {"relaxation_and_ground_state": ["The learned potential PET-OMat, first guess at the structure, which DFT may not use (20 atoms): 10 s on 4 vCPUs (AMD EPYC).", "r²SCAN+U single point, 8 runs (20 atoms): from 22 s (36 k-points, light settings) to 90 s (36 k-points, spin-polarised) on 4 vCPUs, summing to 6.2 min.", "r²SCAN+U single point, 10 runs (spin-polarised): from 19 s (20 atoms, 36 k-points, light settings) to 64 s (20 atoms, 150 k-points) on 16 vCPUs, summing to 5.9 min.", "r²SCAN+U search for the lowest filling of the orbitals, 2 runs (20 atoms, 8 k-points, spin-polarised, light settings): 32 s to 3.7 min each on 4 vCPUs (Intel Xeon).", "r²SCAN+U relaxation (20 atoms, 36 k-points, spin-polarised, 6 steps): 56 s on 16 vCPUs (Intel Xeon).", "r²SCAN+U single point with band energies, 3 runs (20 atoms, spin-polarised): from 21 s (24 k-points, bands at 11 k-points) to 2.5 min (150 k-points, bands at 147 k-points) on 16 vCPUs (Intel Xeon), summing to 4.0 min.", "r²SCAN+U+SOC single point with band energies, 2 runs (20 atoms, 24 k-points): 2.1 min (bands at 11 k-points) and 14 min (with a search for the band edges over many further k-points) on 16 vCPUs (Intel Xeon).", "Together these used 7.8 vCPU-hours."]}}